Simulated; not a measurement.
{"series": "Capture at the levels of Ca_Ga–Mg_Ga in β-Ga₂O₃", "what_changes": "the charge", "about": "These values are gathered from the members' own records, and the series may have further members that aren't given here. A pair of members is compared in the methods that have both. The methods disagree on it if two put it in opposite orders, each by more than any stated margin, and it's otherwise too close to tell if one is within that margin. Signs are counted likewise. A percentage is null where the mean size is within the margin. Agreement between methods doesn't show that they're right.", "quantities": [{"quantity": "the level above the valence band, in eV", "methods_and_checks": ["DFT, in supercells of 120 to 224 sites, with the screened hybrid HSE06, r²SCAN with 1/ε∞ of exact exchange (DD-r²SCAN), the middle-range hybrid HISS and plain r²SCAN. Each has its own band edges and its own curves, along the line between the two charges' minima. A small v is a vacancy. HSE06's levels passed their lab check, missing 55 measured ones, mostly in Si, Ge and GaN, by 0.13 eV on average (10% of the gap), while HISS's and r²SCAN's failed it. HSE06's differences within a host missed by 0.14 eV, nearly their own mean size, its only three in oxides were about 0.4 eV too shallow, and no gate oxide or silicon nitride was checked."], "members": [{"member": "(+1/0)", "note": "It lies on site 1 of Ga's 2 kinds (4 O at a mean 1.84 Å in the crystal) and site 2 of Ga's 2 kinds (6 O at a mean 2.00 Å in the crystal). Its own record has further notes.", "HSE06": 0.67, "DD-r²SCAN": 1.44, "HISS": 1.25, "r²SCAN": 0.01}, {"member": "(-1/-2)", "note": "It lies on site 2 of Ga's 2 kinds (6 O at a mean 2.00 Å in the crystal) and site 2 of Ga's 2 kinds (6 O at a mean 2.00 Å in the crystal). Its own record has further notes.", "HSE06": 1.15, "DD-r²SCAN": 1.95, "HISS": 1.78, "r²SCAN": 0.58}], "agreement": {"margin": 0.03, "all methods": {"on_each_member's_sign": {"disagree": 0}, "on_each_pair's_order": {"disagree": 0}}, "DD-r²SCAN against HSE06": {"on_each_member's_sign": {"disagree": 0}, "on_each_pair's_order": {"disagree": 0}, "mean_difference": 0.785, "mean_absolute_difference_as_percent_of_the_mean_size": 86.3, "mean_absolute_difference_in_changes_between_members_as_percent_of_their_mean_size": 6.3}, "HISS against HSE06": {"on_each_member's_sign": {"disagree": 0}, "on_each_pair's_order": {"disagree": 0}, "mean_difference": 0.605, "mean_absolute_difference_as_percent_of_the_mean_size": 66.5, "mean_absolute_difference_in_changes_between_members_as_percent_of_their_mean_size": 10.4}, "r²SCAN against HSE06": {"on_each_member's_sign": {"disagree": 0}, "on_each_pair's_order": {"disagree": 0}, "mean_difference": -0.615, "mean_absolute_difference_as_percent_of_the_mean_size": 67.6, "mean_absolute_difference_in_changes_between_members_as_percent_of_their_mean_size": 18.8}}}, {"quantity": "the mean of the two charges' relaxation energies, in eV", "methods_and_checks": ["DFT, in supercells of 120 to 224 sites, with the screened hybrid HSE06, r²SCAN with 1/ε∞ of exact exchange (DD-r²SCAN), the middle-range hybrid HISS and plain r²SCAN. Each has its own band edges and its own curves, along the line between the two charges' minima. A small v is a vacancy. These missed their lab check: 20 in HSE06, mostly in GaN, were too large by 0.17 eV on average (53% of their mean), as an offset and not a factor, though changes within a host were good to 28%."], "members": [{"member": "(+1/0)", "note": "It lies on site 1 of Ga's 2 kinds (4 O at a mean 1.84 Å in the crystal) and site 2 of Ga's 2 kinds (6 O at a mean 2.00 Å in the crystal). Its own record has further notes. HSE06's and r²SCAN's rest on an extended curve.", "HSE06": 1.24, "DD-r²SCAN": 1.41, "HISS": 1.49, "r²SCAN": 0.7}, {"member": "(-1/-2)", "note": "It lies on site 2 of Ga's 2 kinds (6 O at a mean 2.00 Å in the crystal) and site 2 of Ga's 2 kinds (6 O at a mean 2.00 Å in the crystal). Its own record has further notes.", "HSE06": 1.05, "DD-r²SCAN": 1.32, "HISS": 1.43, "r²SCAN": 0.39}], "agreement": {"margin": 0.03, "all methods": {"on_each_member's_sign": {"disagree": 0}, "on_each_pair's_order": {"disagree": 0}}, "DD-r²SCAN against HSE06": {"on_each_member's_sign": {"disagree": 0}, "on_each_pair's_order": {"disagree": 0}, "mean_difference": 0.22, "mean_absolute_difference_as_percent_of_the_mean_size": 19.2, "mean_absolute_difference_in_changes_between_members_as_percent_of_their_mean_size": 52.6}, "HISS against HSE06": {"on_each_member's_sign": {"disagree": 0}, "on_each_pair's_order": {"disagree": 0}, "mean_difference": 0.315, "mean_absolute_difference_as_percent_of_the_mean_size": 27.5, "mean_absolute_difference_in_changes_between_members_as_percent_of_their_mean_size": 68.4}, "r²SCAN against HSE06": {"on_each_member's_sign": {"disagree": 0}, "on_each_pair's_order": {"disagree": 0}, "mean_difference": -0.6, "mean_absolute_difference_as_percent_of_the_mean_size": 52.4, "mean_absolute_difference_in_changes_between_members_as_percent_of_their_mean_size": 63.2}}}, {"quantity": "the classical barrier to capturing an electron, in eV, where the level is in the gap and the curves give one under 2.5", "methods_and_checks": ["DFT, in supercells of 120 to 224 sites, with the screened hybrid HSE06, r²SCAN with 1/ε∞ of exact exchange (DD-r²SCAN), the middle-range hybrid HISS and plain r²SCAN. Each has its own band edges and its own curves, along the line between the two charges' minima. A small v is a vacancy. These missed their lab check: half of 16 in HSE06 were 0.12 to 2.3 eV where the measured activation energy is under 0.09, so a high one doesn't show that the real capture is slow."], "members": [{"member": "(+1/0)", "note": "It lies on site 1 of Ga's 2 kinds (4 O at a mean 1.84 Å in the crystal) and site 2 of Ga's 2 kinds (6 O at a mean 2.00 Å in the crystal). Its own record has further notes."}, {"member": "(-1/-2)", "note": "It lies on site 2 of Ga's 2 kinds (6 O at a mean 2.00 Å in the crystal) and site 2 of Ga's 2 kinds (6 O at a mean 2.00 Å in the crystal). Its own record has further notes."}]}, {"quantity": "the classical barrier to capturing a hole, in eV, where the level is in the gap and the curves give one under 2.5", "methods_and_checks": ["DFT, in supercells of 120 to 224 sites, with the screened hybrid HSE06, r²SCAN with 1/ε∞ of exact exchange (DD-r²SCAN), the middle-range hybrid HISS and plain r²SCAN. Each has its own band edges and its own curves, along the line between the two charges' minima. A small v is a vacancy. These missed their lab check: half of 16 in HSE06 were 0.12 to 2.3 eV where the measured activation energy is under 0.09, so a high one doesn't show that the real capture is slow."], "members": [{"member": "(+1/0)", "note": "It lies on site 1 of Ga's 2 kinds (4 O at a mean 1.84 Å in the crystal) and site 2 of Ga's 2 kinds (6 O at a mean 2.00 Å in the crystal). Its own record has further notes. HSE06's, DD-r²SCAN's and r²SCAN's rest on an extended curve.", "HSE06": 0.04, "DD-r²SCAN": 0.0, "HISS": 0.0}, {"member": "(-1/-2)", "note": "It lies on site 2 of Ga's 2 kinds (6 O at a mean 2.00 Å in the crystal) and site 2 of Ga's 2 kinds (6 O at a mean 2.00 Å in the crystal). Its own record has further notes. HSE06's, DD-r²SCAN's, HISS's and r²SCAN's rest on an extended curve.", "HSE06": 0.03, "HISS": 0.05, "r²SCAN": 0.03}]}]}